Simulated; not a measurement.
{"reaction": "BiH2Cl → BiH + HCl", "what": "Reductive elimination of H–Cl from chlorodihydridobismuth, in the gas", "about": "Each species is calculated as one uncharged molecule in vacuum, in its lowest form found, whatever its form in a real solid, liquid or vapour. Molecules are chosen to fill series, and some have never been made.", "series": ["Reductive elimination of H–Cl from MH2Cl, in the gas", "Reductive elimination of H–X from BiH2X, in the gas"], "method": {"program": "The DFT code, in Gaussian basis sets, with all electrons and scalar relativity (X2C).", "structures": "Shapes, conformers and spins were searched with the learned potential OrbMol-v2. The lowest few of each spin were then relaxed in PBE0-D3(BJ), which also gave the harmonic vibrations. That used x2c-TZVPPall on C and H, and the energies' basis on other atoms.", "energies": "Single points on those structures, each with a search for lower electronic states, in x2c-TZVPPall (quadruple zeta from K on) with added diffuse functions, and with no counterpoise correction. Open shells are unrestricted, and so is a singlet where that lowers it. Each species has the spin that is lowest in ωB97M-V, which is the main method. ωB97M(2) is a double hybrid.", "CCSD(T)": "On restricted Hartree–Fock orbitals, in x2c-TZVPPall, plus MP2's change on going to x2c-QZVPPall with added diffuse functions. Hf to Hg instead have cc-pwCVTZ-PP and cc-pwCVQZ-PP, with core potentials. The valence is correlated, with any shells just under it, and the rest is frozen. It isn't extrapolated to a complete basis.", "thermal_terms": "An ideal gas at 1 bar, of rigid rotors with PBE0-D3(BJ)'s unscaled harmonic vibrations. The entropy of modes under about 100 cm⁻¹ is damped by Grimme's formula. Only one conformer counts, so entropies and free energies of floppy molecules are rough. All the methods share these terms, and the spin–orbit shift.", "charges_and_bond_orders": "Intrinsic charges and spin populations come from the DFT code's own form of intrinsic atomic orbitals, and bond orders are Wiberg–Mayer indices in similar orbitals.", "spin_orbit_coupling": "Its shift is that of self-consistent two-component PBE0, in a triple-zeta basis with spin–orbit core potentials on heavy atoms. A light degenerate radical has its first-order lowering instead, and a free F, Cl or Br atom has its hydride's shift plus that lowering (an atom's from the DFT code's built-in PBE atom)."}, "check_against_measurements": "This reaction counts as unchecked, as the check had too few cases like it. On 16 measured enthalpies of reductive elimination (of H2, CH4, SiH4 or a halogen, mostly from groups 13 and 14), ωB97M-V is off by a mean of 11 kJ/mol (3.7%), and passes the marks that were set beforehand.", "check_of_the_search": "Of 139 random reactions that were searched again, with 2.5 times the effort and other random starts, 0 of 263 species and 2 of 32 saddles came out over 4 kJ/mol lower. The largest fall in a barrier was 41 kJ/mol (13%). The reaction enthalpies moved by a mean of 0.1 kJ/mol (0.04%). That leaves out 1 whose repeat hadn't ended.", "doubts": ["BiH has a degenerate ground state, whose spin–orbit lowering (about 30 kJ/mol to first order) is treated only roughly, and may be missed in part or wholly. Every method shares that error."], "products_less_reactants": {"enthalpy_at_298_K_kJ_per_mol": {"ωB97M-V": 70.5, "PBE0-D3(BJ)": 76.7, "r²SCAN-D4": 73.6, "ωB97M(2)": 69.7, "CCSD(T)": 65.0}, "agreement": "The 5 values agree on its sign. They span 12 kJ/mol, or 17% of ωB97M-V's.", "its_parts_kJ_per_mol": {"ωB97M-V electronic energy": 115.4, "spin–orbit shift": -43.8, "PBE0-D3(BJ) zero-point energy": -6.4, "heating to 298 K": 5.2}, "PBE0-D3(BJ)_entropy_at_298_K_J_per_mol_K": 113, "ωB97M-V_Gibbs_energy_at_1_bar_kJ_per_mol": {"298 K": 37, "500 K": 14, "700 K": -9}, "D3(BJ)_dispersion's_part_of_PBE0's_value_kJ_per_mol": 5.0}, "barrier": {"path": "One step, in the reactant's spin, in which a hydrogen moves from the centre to the ligand, which leaves. No other mechanism was searched, and one may be faster. No saddle in the product's spin was searched, nor the crossing to it, so the real rate may be higher or lower by powers of ten.", "search": "It's the lowest found in 16 tries with the learned potential OrbMol-v2, refined in ωB97M-V. It was followed downhill to both sides in ωB97M-V too.", "check_against_measurements": "This reaction counts as unchecked, as the check had too few cases like it. A check on 9 measured activation energies (of β-hydride elimination from alkyls of B, Al and Ga, and of the decay of SiH4, Si2H6 and GeH4) missed its marks, as only 5 gave a saddle in PBE0. With ωB97M-V added for such saddles, 9 of the same cases give one, and ωB97M-V is off by a mean of 10 kJ/mol (6.3%), and most on Si2H6, whose saddle lies under its products. Its changes between like molecules are 83% off, and too few are clear for a verdict.", "notes": ["PBE0-D3(BJ) gave no saddle here that could be followed down to both sides, so for this barrier the structures and vibrations of the saddle and the reactants are ωB97M-V's.", "The saddle is a singlet, and leads to products of that spin or to their complex. Reaching the triplet product needs a change of spin, and a saddle in that spin may lie lower."], "from_the_separate_reactants_to_the_saddle_without_tunnelling": {"enthalpy_at_298_K_kJ_per_mol": {"ωB97M-V": 143.3, "PBE0-D3(BJ)": 136.2, "r²SCAN-D4": 135.4, "ωB97M(2)": 144.3, "CCSD(T)": 141.4}, "agreement": "The 5 values agree on its sign. They span 9 kJ/mol, or 6% of ωB97M-V's.", "its_parts_kJ_per_mol": {"ωB97M-V electronic energy": 186.4, "spin–orbit shift": -35.1, "ωB97M-V zero-point energy": -8.2, "heating to 298 K": 0.2}, "ωB97M-V_entropy_at_298_K_J_per_mol_K": 8, "ωB97M-V_Gibbs_energy_at_1_bar_kJ_per_mol": {"298 K": 141, "500 K": 140, "700 K": 139}, "D3(BJ)_dispersion's_part_of_PBE0's_value_kJ_per_mol": -0.1}, "saddle_in_ωB97M-V_with_PBE0's_charges_and_orders": {"imaginary_wavenumber_cm⁻¹": 883, "breaking": [{"bond": "Bi–H", "length_Å": 2.008, "order": 0.52}, {"bond": "Bi–Cl", "length_Å": 2.725, "order": 0.66}], "forming": [{"bond": "Cl–H", "length_Å": 1.507, "order": 0.46}], "moving_hydrogen's_intrinsic_charge_e": 0.14, "centre's_intrinsic_charge_e": 0.21, "atoms_Å": "Bi 0.000 0.000 0.000; H 1.340 -1.265 0.799; H 0.955 1.358 0.633; Cl 0.758 -1.455 2.176"}}, "rates": {"method": "Transition-state theory for this one path, with no tunnelling or recrossing. It's capped where the step or its reverse would outrun the collisions of hard spheres 5 Å across. No saddle in the product's spin was searched, nor the crossing to it, so the real rate may be higher or lower by powers of ten. It's the forward rate alone, in the high-pressure limit, so a small molecule at a reactor's pressure can be far slower, and a surface far faster. The rates aren't checked against measurements, and an error of 10 kJ/mol changes one 8-fold at 300 °C. The methods share their entropies, whose error can be tenfold too, and isn't in the spread.", "200 °C": {"log10_of_the_rate_per_s": {"ωB97M-V": -2.4, "PBE0-D3(BJ)": -1.7, "r²SCAN-D4": -1.6, "ωB97M(2)": -2.6, "CCSD(T)": -2.2}, "spread_across_methods_in_powers_of_ten": 1.0, "in_ωB97M-V": {"set_by": "the saddle", "ΔH_kJ_per_mol": 143, "log10_of_the_prefactor_of_exp(−ΔH/RT)_per_s": 13.3}}, "300 °C": {"log10_of_the_rate_per_s": {"ωB97M-V": 0.4, "PBE0-D3(BJ)": 1.0, "r²SCAN-D4": 1.1, "ωB97M(2)": 0.3, "CCSD(T)": 0.6}, "spread_across_methods_in_powers_of_ten": 0.8, "in_ωB97M-V": {"set_by": "the saddle", "ΔH_kJ_per_mol": 142, "log10_of_the_prefactor_of_exp(−ΔH/RT)_per_s": 13.4}}, "400 °C": {"log10_of_the_rate_per_s": {"ωB97M-V": 2.4, "PBE0-D3(BJ)": 2.9, "r²SCAN-D4": 3.0, "ωB97M(2)": 2.3, "CCSD(T)": 2.5}, "spread_across_methods_in_powers_of_ten": 0.7, "in_ωB97M-V": {"set_by": "the saddle", "ΔH_kJ_per_mol": 142, "log10_of_the_prefactor_of_exp(−ΔH/RT)_per_s": 13.4}}}, "species": [{"species": "BiH2Cl", "name": "chlorodihydridobismuth", "formula": "H2BiCl", "spin": "singlet", "starts_relaxed": {"by the learned potential": 16, "by DFT, until clearly higher": 3}, "in_PBE0-D3(BJ)": {"bonds_to_the_centre": [{"ligand": "H", "count": 2, "distances_Å": {"Bi–H": 1.791}, "bond_order": 0.97, "relaxed_force_constant_N_per_m": 196, "ligand's_intrinsic_charge_e": -0.1}, {"ligand": "Cl", "count": 1, "distances_Å": {"Bi–Cl": 2.449}, "bond_order": 0.83, "relaxed_force_constant_N_per_m": 193, "ligand's_intrinsic_charge_e": -0.42}], "angles_degrees": {"Cl–Bi–H": [94], "H–Bi–H": [90]}, "centre's_charge_e": {"intrinsic": 0.62, "Bader": 1.1}, "dipole_moment_D": 3.27, "highest_filled_level_eV": -7.85, "orbital_gap_eV": 5.92, "zero_point_energy_kJ_per_mol": 35.1, "entropy_at_298_K_J_per_mol_K": 288, "strongest_harmonic_infrared_bands_[cm⁻¹,km/mol]": [[329, 42], [571, 28], [772, 21], [1824, 426]], "atoms_Å": "Bi 0.000 0.000 0.000; H 1.565 -0.790 -0.367; H 0.872 1.511 0.406; Cl -0.043 -0.790 2.318"}}, {"species": "BiH", "name": "bismuth monohydride", "formula": "HBi", "spin": "triplet", "⟨S²⟩_in_ωB97M-V": 2.005, "spins_tried": ["singlet", "triplet"], "starts_relaxed": {"by the learned potential": 18, "by DFT, until clearly higher": 2}, "in_PBE0-D3(BJ)": {"bonds_to_the_centre": [{"ligand": "H", "count": 1, "distances_Å": {"Bi–H": 1.792}, "bond_order": 0.99, "relaxed_force_constant_N_per_m": 194, "ligand's_intrinsic_charge_e": -0.09}], "centre's_charge_e": {"intrinsic": 0.09, "Bader": 0.29}, "centre's_intrinsic_spin_population": 2.06, "dipole_moment_D": 0.66, "highest_filled_level_eV": -6.15, "orbital_gap_eV": 3.42, "zero_point_energy_kJ_per_mol": 10.8, "entropy_at_298_K_J_per_mol_K": 214, "strongest_harmonic_infrared_bands_[cm⁻¹,km/mol]": [[1811, 232]], "atoms_Å": "Bi 0.000 0.000 0.000; H -0.210 0.771 1.604"}}, {"species": "HCl", "name": "hydrogen chloride", "formula": "HCl", "smiles": "Cl", "spin": "singlet"}], "run_times": ["search over shapes, conformers and spins, with the learned potential OrbMol-v2, 3 runs (2 to 4 atoms): 9 to 25 s each on 4 vCPUs (AMD EPYC).", "PBE0-D3(BJ) relaxations and vibrations, in the DFT code, 3 runs (2 to 4 atoms): 4 to 121 s each on 4 vCPUs (AMD EPYC).", "single points in four functionals, with PBE0's charges and bond orders, in the DFT code, 5 runs (2 to 4 atoms): 8 to 109 s each on 4 vCPUs (AMD EPYC).", "PBE0 single points without and with spin–orbit coupling, in the DFT code, 5 runs (2 to 4 atoms): 3 to 11 s each on 4 vCPUs (AMD EPYC).", "CCSD(T) in a triple-zeta basis, and MP2 in a quadruple-zeta one, in the DFT code, 3 runs (4 atoms): 14 to 17 s each on 8 vCPUs (AMD EPYC).", "CCSD(T) in a triple-zeta basis, and MP2 in a quadruple-zeta one, in the DFT code, 2 runs (2 atoms): 3 to 8 s each on 4 vCPUs (AMD EPYC).", "search for the saddle point, with the learned potential OrbMol-v2 (4 atoms): 35 s on 4 vCPUs (AMD EPYC).", "PBE0-D3(BJ) saddle search and vibrations, in the DFT code (4 atoms): 1,245 s on 4 vCPUs (AMD EPYC).", "ωB97M-V saddle search, relaxations and vibrations, in the DFT code (4 atoms): 454 s on 4 vCPUs (AMD EPYC)."]}